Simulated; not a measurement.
{"title": "GeH₄(g) → GeH₃* + H*, at the two atoms of one dimer (bare Ge and bare Sn) on Ge(001)-2×1", "sort": "dissociative adsorption", "process": "epitaxy on Ge from the vapour, or its doping, pretreatment or contamination", "equation": "GeH₄(g) → GeH₃* + H*", "surface": "Ge(001)-2×1: rows of dimers, eight to a cell. It is clean. The site is the two atoms of one dimer (Ge and Sn), which are bare. In the equation, * marks a group on the surface.", "molecules": ["germane"], "series": [{"series": "dissociative adsorption, as the site's atoms change (reaction: GeH₄(g) → GeH₃* + H*; crystal: Ge; face: (001)-2×1; cover of the other sites: none; site: the two atoms of one dimer)", "what_changes": "the site's atoms", "here": "at the two atoms of one dimer (bare Ge and bare Sn)"}, {"series": "dissociative adsorption, as the reaction changes (crystal: Ge; face: (001)-2×1; cover of the other sites: none; at the two atoms of one dimer (bare Ge and bare Sn))", "what_changes": "the reaction", "here": "GeH₄(g) → GeH₃* + H*"}, {"series": "dissociative adsorption, as the cover of the other sites changes (reaction: GeH₄(g) → GeH₃* + H*; crystal: Ge; face: (001)-2×1; at the two atoms of one dimer (bare Ge and bare Sn))", "what_changes": "the cover of the other sites", "here": "none"}, {"series": "dissociative adsorption, as the site changes (reaction: GeH₄(g) → GeH₃* + H*; crystal: Ge; face: (001)-2×1; cover of the other sites: none; site's atoms: Ge and Sn)", "what_changes": "the site", "here": "at the two atoms of one dimer (bare Ge and bare Sn)"}], "method": {"slab": "The slab has 7 atomic layers, and was built at the bulk's r²SCAN+rVV10 lattice constants. Its lowest two layers are held, as is the underside's ending of H. The top's reconstruction and cover were chosen, and weren't tested against others. For this record DFT relaxed all but the 64 held atoms of the slab's 144 (SnGe₁₁₁H₃₂), in a periodic cell of 16.00 by 16.00 Å at 90° (2.56 nm²) that is 25 Å high.", "dft": "Plane-wave PAW DFT in our DFT code, with a cutoff of 510 eV (around which the plane waves fade out), the single k-point (0.25, 0.25), Gaussian smearing of 0.02 eV and a dipole correction. Each gas is one molecule in a box, at the same cutoff. Structures were converged on r²SCAN+rVV10's own forces, to 0.03 eV/Å unless a doubt says otherwise, by our optimiser, in which a learned potential only chooses the next point. Each energy is then a single point with a search for lower electronic states, magnetic ones included. The values in HSE06-D3(BJ), rev-vdW-DF2 and RPBE are such single points on r²SCAN+rVV10's structures, and not those methods' own minima or saddles. RPBE has no dispersion term, so can put a state that dispersion binds, as it does a large adsorbed molecule, far too high.", "search": "Paths were searched with the potential PET-MAD (PET-MAD-S 1.6, learned from r²SCAN without spin), with D3(BJ) added. From 2 choices of reacting atoms it relaxed 196 poses with the bonds half made, tried to climb from 22 of them to saddles, and drove the bonds from 52 other starts, and found 42 paths, repeats included. The choices were of these sorts: GeH₃ goes to the Ge atom and H to the Sn atom; GeH₃ goes to the Sn atom and H to the Ge atom. Some of those tries were on this slab with its other bare atoms of group IV capped by H, since the potential can let them catch the fragments. A saddle from there was only a first guess on the bare slab. One of the lowest paths was then tried in DFT. Each saddle has a negative curvature in DFT, and was followed down on both sides. A lower path, or another reaction altogether, may exist. Any barrier between the gas and the path's start wasn't searched for in DFT.", "zero_point_terms": "They are harmonic, from the vibrations of 11 atoms at and around the reacting bonds, with all the others held. Each is for r²SCAN+rVV10's own states, and needn't suit a method whose value is between others.", "warnings": "The optimiser's points go through the program's interface for dynamics, which can warn of a trajectory's energy whenever the search jumps to an unrelated structure. A real change of electronic state at a given structure shows against its single point, and is then listed as a doubt."}, "known_errors": ["This sort of step missed our check against measurements. Against 3 measured activation energies of hydrides' and HCl's sticking on Si(001) and Ge(001), with zero-point terms added and the lowest of our mechanisms for each, r²SCAN+rVV10 was off by 0.33 eV on average (98% of their mean size), and too low in each. On the same structures the error was 0.26 eV (77%) in HSE06-D3(BJ), 0.21 eV (62%) in rev-vdW-DF2, 0.19 eV (57%) in RPBE. An apparent activation energy of sticking is only a rough measure of the saddle's energy from the gas.", "In 94 random steps of this kind, a second search with two to four times the tries found a path more than 0.1 eV lower, or one with no barrier, in 6, where barriers averaged 1.0 eV. Six slower ones hadn't ended, and neither search can find a mechanism that wasn't among its routes.", "On our structures, mostly of non-metals, VASP's single points repeated 133 of r²SCAN+rVV10's barriers to 0.008 eV on average (1% of their mean size), and 159 reaction energies to 0.012 eV (1%). A finer k-mesh moved such values by under 0.01 eV on average (under 1%), and by 0.17 eV at most.", "Energies are electronic ones, extrapolated to no smearing, with no zero-point, thermal or entropy terms and no spin–orbit coupling. They hold for this slab and coverage, and the slab's size wasn't varied for this case."], "reacting_bonds": {"site_and_mechanism": "GeH₃ goes to the Sn atom and H to the Ge atom", "bonds_to_form": ["Ge145–Sn12", "H146–Ge11"], "bonds_to_break": ["Ge145–H146"]}, "outcome": "One saddle was found on the path. After that the atoms had to be dragged into the product's bonding, and fell out of it when they were let go, so the path's end is no minimum.", "values": [{"quantity": "barrier, for a part of the step", "definition": "The energy of the saddle less that of the adsorbed complex. The path itself starts 0.05 eV above the latter, and no barrier between those two was calculated.", "eV": {"r²SCAN+rVV10": 0.48, "HSE06-D3(BJ)": 0.53, "rev-vdW-DF2": 0.48, "RPBE": 0.38}, "agreement": "The slab's 3 methods with dispersion span 0.05 eV, or 10% of r²SCAN+rVV10's value.", "zero_point_term_to_add_eV": {"r²SCAN+rVV10": -0.05}}, {"quantity": "saddle's energy from the gas, for a part of the step", "definition": "The energy of the saddle less that of the reactants apart. It's negative where the saddle lies below the gas's level.", "eV": {"r²SCAN+rVV10": 0.06, "HSE06-D3(BJ)": 0.02, "rev-vdW-DF2": 0.18, "RPBE": 0.6}, "agreement": "The slab's 3 methods with dispersion agree on the sign, and span 0.16 eV. RPBE, without dispersion, has the same sign as r²SCAN+rVV10.", "zero_point_term_to_add_eV": {"r²SCAN+rVV10": -0.03}}, {"quantity": "adsorption energy", "definition": "The energy of the adsorbed complex less that of the reactants apart. It's negative where the gas binds, before it reacts. Only places near the reacting sites were searched.", "eV": {"r²SCAN+rVV10": -0.42, "HSE06-D3(BJ)": -0.51, "rev-vdW-DF2": -0.29, "RPBE": 0.22}, "agreement": "The slab's 3 methods with dispersion agree on the sign, and span 0.22 eV, or 52% of r²SCAN+rVV10's value. RPBE, without dispersion, has the opposite sign to r²SCAN+rVV10.", "zero_point_term_to_add_eV": {"r²SCAN+rVV10": 0.02}}, {"quantity": "reaction energy to the lowest product found", "definition": "The same equation's energy, to the lowest product of a separate search over sites and conformers, which a learned potential proposed and DFT relaxed. No path to that product was calculated. This case's series take this value. Its route or site, before it relaxed: GeH₃ goes to the Sn atom and H to the Ge atom. In it Ge11 is bonded to H146, Ge23, Ge27 and Sn12; Sn12 is bonded to Ge145, Ge28, Ge24 and Ge11; Ge145 is bonded to H148, H147, H149 and Sn12; H146 is bonded to Ge11.", "eV": {"r²SCAN+rVV10": -1.4, "HSE06-D3(BJ)": -1.47, "rev-vdW-DF2": -1.04, "RPBE": -0.73}, "agreement": "The slab's 3 methods with dispersion agree on the sign, and span 0.43 eV, or 31% of r²SCAN+rVV10's value. RPBE, without dispersion, has the same sign as r²SCAN+rVV10."}], "notes": ["Where two minima follow each other on the path, the saddle between them wasn't located. They can differ in conformation or in bonding.", "No rate is given, since the barrier or the vibrations that were calculated don't support one."], "states": {"about": "All of these are r²SCAN+rVV10's, unless a key names another method. An atom's number is its place in the cell, and a bonded neighbour is any atom within about 1.3 times the sum of the covalent radii, which at a saddle can be a mere contact. Energies count from the surface before the step, with any arriving gas far away. An imaginary wavenumber is from DFT's curvature along a direction that the optimiser's model gave, so its size is a lower limit. Stiff vibrations are the harmonic ones above 1300 cm⁻¹, of the atoms around the reacting bonds alone. Bader's charges are left out where their basins were doubtful, and on a slab with covalent bonds between like atoms, where their signs can mislead. Löwdin's are on another scale, and are too positive by the electrons that their orbitals miss, as their mean shows. A slab's gap and edges are those of the whole thin slab at its k-points, surface states and underside included, so they aren't the material's own. Those points omit Γ, so they can overstate even the slab's gap, and serve only to compare states. Where a molecule has no bound empty level, its LUMO is a state of its box. The dipole is the whole cell's, and is positive where its positive end is on top.", "in_order": [{"state": "the surface before the step", "is": "a minimum", "bonded_neighbours_Å": {"Ge11": "Ge27 2.43, Ge23 2.43, Sn12 2.74", "Sn12": "Ge24 2.72, Ge28 2.72, Ge11 2.74"}, "loewdin_charges_e": {"Ge11": 0.14, "Sn12": 0.09, "mean of all atoms": 0.03}, "gap_eV": {"r²SCAN+rVV10": 0.74, "HSE06-D3(BJ)": 1.09}, "band_edges_from_the_vacuum_eV": {"r²SCAN+rVV10": {"highest_filled": -5.12, "lowest_empty": -4.38}, "HSE06-D3(BJ)": {"highest_filled": -5.21, "lowest_empty": -4.12}}, "dipole_e_Å": -0.07}, {"state": "the arriving gas", "is": "a molecule of GeH₄", "lengths_Å": {"Ge145–H146": 1.52}, "stiff_vibrations_per_cm": [2165, 2175, 2176, 2176], "bonded_neighbours_Å": {"Ge145": "H146 1.52, H149 1.52, H148 1.52, H147 1.52", "H146": "Ge145 1.52"}, "loewdin_charges_e": {"Ge145": 0.39, "H146": -0.04, "mean of all atoms": 0.04}, "homo_lumo_gap_eV": {"r²SCAN+rVV10": 8.5, "HSE06-D3(BJ)": 8.66}}, {"state": "the adsorbed complex", "is": "a minimum off the path, the lowest that was found with the gas whole, which may lie at another site", "energy_eV": -0.42, "lengths_Å": {"Ge145–H146": 1.6, "H146–Ge11": 1.91, "Ge145–Ge11": 3.16}, "stiff_vibrations_per_cm": [1721, 2156, 2189, 2203], "bonded_neighbours_Å": {"Ge11": "H146 1.91, Ge27 2.46, Ge23 2.46, Sn12 2.77", "Ge145": "H147 1.51, H148 1.51, H149 1.52, H146 1.60", "H146": "Ge145 1.60, Ge11 1.91"}, "loewdin_charges_e": {"Ge11": 0.11, "Ge145": 0.47, "H146": -0.05, "mean of all atoms": 0.03}, "gap_eV": {"r²SCAN+rVV10": 0.74, "HSE06-D3(BJ)": 1.09}, "dipole_e_Å": 0.17}, {"state": "the path's start", "is": "a minimum", "energy_eV": -0.37, "lengths_Å": {"Ge145–Sn12": 4.25, "H146–Ge11": 1.95, "Ge145–H146": 1.58}}, {"state": "the saddle", "is": "a saddle", "energy_eV": 0.06, "lengths_Å": {"Ge145–Sn12": 3.53, "H146–Ge11": 1.62, "Ge145–H146": 2.03}, "angles_deg": {"H146–Ge145–Sn12": 91, "Ge145–H146–Ge11": 91}, "imaginary_wavenumber_per_cm": 353, "stiff_vibrations_per_cm": [1727, 2110, 2137, 2173], "bonded_neighbours_Å": {"Ge11": "H146 1.62, Ge23 2.46, Ge27 2.49, Ge145 2.62, Sn12 2.92", "Sn12": "Ge28 2.72, Ge24 2.74, Ge11 2.92", "Ge145": "H147 1.52, H148 1.53, H149 1.53, Ge11 2.62", "H146": "Ge11 1.62"}, "loewdin_charges_e": {"Ge11": -0.06, "Sn12": 0.16, "Ge145": 0.42, "H146": 0.04, "mean of all atoms": 0.03}, "gap_eV": {"r²SCAN+rVV10": 0.75, "HSE06-D3(BJ)": 1.1}, "dipole_e_Å": 0.19}, {"state": "intermediate 1", "is": "a minimum", "energy_eV": -0.43, "lengths_Å": {"Ge145–Sn12": 3.68, "H146–Ge11": 1.56, "Ge145–H146": 3.14}, "stiff_vibrations_per_cm": [1901, 2110, 2129, 2134], "bonded_neighbours_Å": {"Ge11": "H146 1.56, Ge145 2.43, Ge27 2.47, Ge23 2.47", "Sn12": "Ge24 2.66, Ge28 2.66", "Ge145": "H147 1.53, H149 1.53, H148 1.53, Ge11 2.43", "H146": "Ge11 1.56"}, "loewdin_charges_e": {"Ge11": 0.02, "Sn12": 0.33, "Ge145": 0.27, "H146": -0.05, "mean of all atoms": 0.03}, "gap_eV": {"r²SCAN+rVV10": 0.73, "HSE06-D3(BJ)": 1.08}, "dipole_e_Å": 0.0, "other_bonds_since_the_reactants": "Ge11–Ge145 formed, and Ge11–Sn12 parted"}, {"state": "the path's end", "is": "no minimum, but the point to which the atoms were dragged", "energy_eV": -0.29, "lengths_Å": {"Ge145–Sn12": 3.17, "H146–Ge11": 1.56, "Ge145–H146": 3.16}, "other_bonds_since_the_reactants": "Ge11–Ge145 formed"}]}, "structures": {"about": "Positions in Å of the reacting groups and the atoms that hold them, with the vacuum along +z. The slab is periodic in its plane, so two bonded atoms may be printed a cell apart. The minima and saddles are r²SCAN+rVV10's.", "the path's start": "Ge11 8.82 8.00 15.06; Sn12 11.43 8.00 16.00; Ge23 8.08 5.87 14.10; Ge24 11.91 6.08 14.12; Ge27 8.08 10.14 14.10; Ge28 11.92 9.91 14.13; Ge145 7.78 8.05 18.18; H146 7.64 8.01 16.61; H147 8.55 9.31 18.52; H148 6.34 8.09 18.67; H149 8.50 6.79 18.59", "the saddle": "Ge11 8.53 7.97 15.20; Sn12 11.34 8.05 15.98; Ge23 8.08 5.83 14.07; Ge24 11.88 6.10 14.13; Ge27 8.12 10.17 14.10; Ge28 11.91 9.95 14.11; Ge145 8.34 7.61 17.78; H146 7.24 8.12 16.16; H147 8.62 8.98 18.37; H148 6.99 7.07 18.22; H149 9.43 6.59 18.11"}, "run_times": ["relaxations with the learned potential PET-MAD and D3(BJ) (144 atoms): 32 s on 8 vCPUs (AMD EPYC).", "r²SCAN+rVV10 relaxation in our DFT code, with the learned potential PET-MAD choosing the steps, 7 runs (144 to 149 atoms): 85 to 516 s each on 16 vCPUs (AMD EPYC, Intel Xeon).", "r²SCAN+rVV10 single point in our DFT code, with a search for lower electronic states, 11 runs (144 to 149 atoms): 162 to 536 s each on 16 vCPUs (AMD EPYC, Intel Xeon, Intel Xeon Platinum 8488C).", "search for the step's paths with the learned potential PET-MAD and D3(BJ), 2 runs (149 to 163 atoms): 3,574 to 3,631 s each on 16 vCPUs (AMD EPYC, Intel Xeon).", "r²SCAN+rVV10 relaxation of a molecule in our DFT code, with the learned potential PET-MAD choosing the steps (5 atoms): 18 s on 8 vCPUs (AMD EPYC).", "r²SCAN+rVV10 single point of a molecule in our DFT code, with a search for lower electronic states (5 atoms): 19 s on 8 vCPUs (AMD EPYC).", "r²SCAN+rVV10 search for saddles and their ends in our DFT code, with the learned potential PET-MAD choosing the steps (149 atoms): 2,499 s on 16 vCPUs (AMD EPYC).", "rev-vdW-DF2 single point of a molecule in our DFT code, with a search for lower electronic states (5 atoms): 11 s on 8 vCPUs (AMD EPYC).", "RPBE single point of a molecule in our DFT code, with a search for lower electronic states (5 atoms): 6 s on 8 vCPUs (AMD EPYC).", "HSE06-D3(BJ) single point of a molecule in our DFT code, with a search for lower electronic states (5 atoms): 16 s on 8 vCPUs (AMD EPYC).", "rev-vdW-DF2 single point in our DFT code, with a search for lower electronic states, 2 runs (144 to 149 atoms): 181 to 467 s each on 16 vCPUs (Intel Xeon).", "RPBE single point in our DFT code, with a search for lower electronic states, 2 runs (144 to 149 atoms): 213 to 243 s each on 16 vCPUs (AMD EPYC).", "HSE06-D3(BJ) single point in our DFT code, with a search for lower electronic states (144 atoms): 32 s on one H200.", "rev-vdW-DF2 single points on 3 structures in our DFT code, with a search for lower electronic states (149 atoms): 570 s on 16 vCPUs (Intel Xeon).", "RPBE single points on 3 structures in our DFT code, with a search for lower electronic states (149 atoms): 510 s on 16 vCPUs (AMD EPYC).", "HSE06-D3(BJ) single points on 3 structures in our DFT code, with a search for lower electronic states (149 atoms): 101 s on one H200.", "r²SCAN+rVV10 force constants by finite differences in our DFT code, 4 runs (144 to 149 atoms): 1,208 to 3,003 s each on 16 vCPUs (AMD EPYC, Intel Xeon).", "r²SCAN+rVV10 force constants by finite differences in our DFT code (5 atoms): 53 s on 8 vCPUs (AMD EPYC).", "search for the lowest product with the learned potential PET-MAD and D3(BJ) (149 atoms): 258 s on 16 vCPUs (Intel Xeon).", "a run of our DFT code that needed more memory (149 atoms): 1,509 s on 16 vCPUs (Intel Xeon).", "HSE06-D3(BJ) single point in our DFT code, with a search for lower electronic states (149 atoms): 1,188 s on 32 vCPUs (AMD EPYC)."]}